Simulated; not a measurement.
{"formula": "Tl3Np3PuSe8", "space_group": "R-3m", "property": "magnetic ground state among collinear orders", "method": {"name": "r²SCAN+rVV10", "program": "dft", "known_error": "On compounds of Ce, Yb and the actinides in our tests, it told rightly whether a magnet has a net moment or is an antiferromagnet in 29 of 41, and gave moments to 30 of 43 that have no magnetic order."}, "notes": ["The moments are spins alone, and a site's is that within a sphere whose radius is about 0.4 of its atom's shortest bond.", "A label such as Se1 counts that element's sites, in the structure's order.", "The values with spin–orbit coupling rest on a further run, with no atom moved and the spins started along c. All the others leave it out. A small change in an actinide's spin doesn't show that the coupling matters little.", "The polarisation is averaged over about 0.1 eV.", "A partly filled 5f shell has several states in r²SCAN, and a calculation can end in one that is up to 0.1 eV per atom above the lowest, with another gap and another ranking of the magnetic orders.", "The moments on neptunium and plutonium are the spins alone, without the orbital moment, which opposes the spin and is usually as large or larger. The real moments on neptunium and plutonium, and their order, may be quite different, or they may vanish. With five 5f electrons plutonium's real moment is about 1 μB at most, and with six it is zero, so a larger spin here doesn't mean a larger real moment.", "r²SCAN+rVV10 can give a metal moments that are too large, or that the real one lacks, and can choose the wrong order."], "caution": "Some of these results are doubtful; see the notes after them.", "structure": {"cell": {"a": 8.428, "c": 22.893}, "sites": [["Tl", "9d", 0.5, 0, 0.5], ["Np", "9e", 0.5, 0, 0], ["Pu", "3a", 0, 0, 0], ["Se", "6c", 0, 0, 0.2637], ["Se", "18h", 0.166, 0.834, 0.5978]], "relaxed_in": "r²SCAN+rVV10", "starting_structure": "a calculated one from the Alexandria database"}, "values": {"magnetic_order": "ferromagnetic", "kind_of_order_is_decided_in_this_method": false, "net_moment_μB_per_formula_unit": 16.0, "magnetisation_T": 0.4, "site_moments_μB": {"Np": 3.54, "Pu": 4.76, "Se1": -0.07, "Se2": -0.09}, "spin_polarisation_at_fermi_level_percent": 100, "whole_band_gap_of_the_insulating_spin_eV": 2.31, "with_spin_orbit": {"sizes_of_spin_moments_μB": {"Np": 3.4, "Pu": 4.51}, "net_spin_moment_μB_per_formula_unit": 15.49}, "without_it_on_the_same_k_points": {"sizes_of_spin_moments_μB": {"Np": {"from": 3.43, "to": 3.58}, "Pu": 4.78}, "net_spin_moment_μB_per_formula_unit": 16.0}, "list_of_orders_from_another_structure_or_filling": [{"order": "spins opposed in 2/3 of the Np–Np pairs at 4.22 Å, 1/3 of the Np–Pu pairs at 4.22 Å and 2/3 of the Np–Np pairs at 7.32 Å", "energy_meV_per_magnetic_atom": -86}, {"order": "spins opposed in 2/3 of the Np–Np pairs at 4.22 Å, 2/3 of the Np–Pu pairs at 4.22 Å and 2/3 of the Np–Np pairs at 7.32 Å", "energy_meV_per_magnetic_atom": -77}, {"order": "spins opposed in 2/3 of the Np–Np pairs at 4.22 Å, 1/3 of the Np–Pu pairs at 4.22 Å and 1/3 of the Np–Np pairs at 7.32 Å", "energy_meV_per_magnetic_atom": -76}, {"order": "Np opposed to Pu (spins opposed in none of the Np–Np pairs at 4.22 Å, all of the Np–Pu pairs at 4.22 Å and none of the Np–Np pairs at 7.32 Å)", "energy_meV_per_magnetic_atom": -70}, {"order": "parallel spins", "energy_meV_per_magnetic_atom": 0}]}, "ground_state": {"method": "r²SCAN+rVV10", "program": "dft", "energy_above_hull_meV_per_atom": 24}, "notes_on_the_results": {"notes": ["By their coarse meshes of k-points, the list's energies can be several meV off.", "The magnetic order is undecided, since an order that lay near or below parallel spins in rougher runs has no final run on this structure. The values are for the lowest that has one.", "This is the lowest state found from eight collinear starts. The list's distances and energies, per Np or Pu atom, are from rougher runs with fewer k-points, on the structure to which parallel spins first relaxed. With the two compared states relaxed and with the full k-points, the best other state lies 30 meV per Np or Pu atom higher. The list leaves out further states, from −70 up.", "Parallel spins gain 129 meV per Np or Pu atom by a distortion that changes the crystal's symmetry, to which an opposed order led. Much of that gain may come from another filling of the f orbitals, and not from the atoms' moves.", "A distortion to a lower symmetry strains the crystal by up to 0.2%, which is averaged out in the structure that is given.", "Another order, which lay 49 meV per Np or Pu atom below parallel spins in the rougher runs, has no final run on this state's structure. So their lead may be smaller.", "The list is from before parallel spins gained 129 meV per Np or Pu atom, so its differences hold much of that gain, and aren't couplings of the spins.", "It is a half-metal, with its gap in the minority spin. r²SCAN puts the filled 5f levels of neptunium and plutonium too high and the empty ones too low, which can close a gap, and then makes its magnetic order and spin polarisation unreliable.", "Spin–orbit coupling takes the ground state's density of states at the Fermi level from 0.48 to 0.70 per eV per atom. So large a change may come from a sharp peak, and is then unreliable."]}}